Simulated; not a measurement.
{"formula": "DyPdBi", "space_group": "F-43m", "property": "effective masses", "method": {"name": "r²SCAN without spin–orbit coupling or phonons, as the bare bands' conductivity masses, averaged over each edge's carriers at 300 K", "program": "Our DFT code and BoltzTraP2 26.3.1", "known_error": "Our tests don't cover masses that fail their checks, or that are from a gap under 0.1 eV."}, "notes": ["Carrier masses, by BoltzTraP2 on our DFT code's bands in r²SCAN without spin–orbit coupling, whose gap is 0.09 eV. They are averaged over the carriers in all of a band edge's valleys at 300 K, with one relaxation time. The figures in these notes are only a guide, and aren't given as values.", "The remaining notes are on the crystal's structure and ground state.", "Dy is calculated as trivalent, with its 4f electrons held in the core, so their moment and levels are left out. Its PAW file is pslibrary's, regenerated with an added f projector that was set by agreement with VASP.", "Without spin–orbit coupling, the gap in r²SCAN of a compound of Pb, Bi or Po can be far wider than the real one, as it is in PbTe and Bi₂Te₃.", "The ground state's values with spin–orbit coupling are our DFT code's without it, plus the changes that VASP finds in r²SCAN, since our DFT code can't add it with our PAW files that hold 4f electrons in the core."], "caution": "Some of these results are doubtful; see the notes after them.", "values": {"electron_mass_mₑ": null, "hole_mass_mₑ": null}, "structure": {"cell": {"a": 6.668}, "sites": [["Dy", "4a", 0, 0, 0], ["Pd", "4c", 0.25, 0.25, 0.25], ["Bi", "4b", 0.5, 0.5, 0.5]], "relaxed_in": "r²SCAN", "starting_structure": "a calculated one from the Materials Project"}, "ground_state": {"method": "r²SCAN", "program": "our DFT code", "energy_above_hull_meV_per_atom": 0, "magnetic_order_without_4f_moments": "none"}, "notes_on_the_results": {"notes": ["Electrons, whose edge lies at Γ: 0.28 mₑ in all directions. Their density-of-states mass, with all bands and valleys, is 0.17 mₑ. At the edge's own wavevector, the next band lies 1.23 eV higher. Among the states within 0.1 eV of the edge, that vertical distance falls to about 1.14 eV.", "Holes, whose edge lies at Γ: 0.20 mₑ in all directions. Their density-of-states mass, with all bands and valleys, is 0.56 mₑ. Three bands meet at the edge.", "With a gap under 0.1 eV the masses are unsure, since a slight error in the levels could close it, or change a light mass greatly."]}, "run_times": {"this_property": ["Our DFT code, r²SCAN single point with band energies, 6 runs (3 atoms, 9×9×9 k-mesh): from 6 s (bands at 35 k-points) to 14 s (bands at 320 k-points) on 4 vCPUs (AMD EPYC), summing to 58 s.", "BoltzTraP2, band interpolation and Boltzmann transport (3 atoms, 4 bands, 374 irreducible k-points): 21 s on 4 vCPUs (AMD EPYC).", "Together these used 5.3 vCPU-minutes."]}}